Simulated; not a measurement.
{"formula": "Rb4Pa3US12", "space_group": "Im-3m", "property": "a calculation that gave no result", "of": {"calculation": "a fit to the energies of spin orders", "settings": {"transition": "Néel"}}, "method": {"name": "a fit to the energies of spin orders, for the crystal as relaxed in r²SCAN+rVV10", "program": "The DFT code for the ground state"}, "notes": ["The remaining notes are on the crystal's structure and ground state.", "Few compounds of Pa have been made, so a missing competing phase is likelier than usual.", "A partly filled 5f shell has several states in r²SCAN, and a calculation can end in one that is up to 0.1 eV per atom above the lowest, with another gap and another ranking of the magnetic orders.", "The ground state's moments on uranium are the spins alone, without the orbital moments that spin–orbit coupling brings. The real moments on uranium, and their order, may be quite different, or they may vanish.", "r²SCAN puts the filled 5f levels of uranium too high and the empty ones too low, so the real gap may be much wider than r²SCAN's.", "With spin–orbit coupling a gap in r²SCAN+rVV10 is usually too narrow, so it needn't be nearer the real one than the gap without.", "r²SCAN+rVV10 can choose the wrong magnetic order, or give one to a crystal that really has none."], "caution": "The crystal's structure or ground state is in some doubt; see the notes after the results.", "structure": {"cell": {"a": 10.45}, "sites": [["Rb", "8c", 0.25, 0.25, 0.25], ["Pa", "6b", 0, 0.5, 0.5], ["U", "2a", 0, 0, 0], ["S", "12d", 0.25, 0, 0.5], ["S", "12e", 0.249, 0, 0]], "relaxed_in": "r²SCAN+rVV10", "starting_structure": "a calculated one from the Alexandria database"}, "ground_state": {"method": "r²SCAN+rVV10", "program": "dft", "energy_above_hull_meV_per_atom": 1, "magnetic_order": "antiferromagnetic"}, "notes_on_the_results": {"notes": ["The script that sets up and analyses its runs stopped with an error, which tells nothing about the crystal or the program.", "The remaining notes are on the crystal's structure and ground state.", "The spins lie 9.0 Å or more apart and hardly couple, so they would be paramagnetic at all but the lowest temperatures.", "The ground state's band edges weren't searched for again with spin–orbit coupling, so its gap with that may be too wide."]}, "run_times": {"this_calculation": ["r²SCAN+rVV10 single point, 4 runs (40 atoms, spin-polarised): from 15 s (3×3×3 k-mesh) to 32 s (16 k-points) on 16 vCPUs (Intel Xeon), summing to 88 s.", "UppASD, classical Heisenberg Monte Carlo temperature scan with the model's ground state, unfinished (2 spins and 8 couplings per cell, supercells of some thousands of spins): 19 s on 16 vCPUs (Intel Xeon).", "Together these used 29 vCPU-minutes."]}}